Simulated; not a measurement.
{"formula": "Rb7SmFe6O2(PO4)8", "space_group": "P-1", "property": "electric field gradients and quadrupole couplings", "method": {"name": "r²SCAN+U (U = 2.5 eV on Fe)", "program": "our DFT code", "known_error": "In our tests on 74 crystals, none a known magnet or with a U, 83 quadrupole couplings lay typically 10% from the measured ones, but small ones can be far off, and in four salts with nearly degenerate d orbitals Fe's Mössbauer splittings were mostly 1.6 to 3 times too large."}, "notes": ["The gradients are for atoms at rest. Vzz is the tensor's principal value of largest size. A coupling is the size of eQVzz/h, for the isotope's tabulated quadrupole moment Q (Stone, IAEA, INDC(NDS)-0833, 2021). A site's number counts its element's sites in the structure's order.", "The gradients are those of the magnetic state, whose order, uneven filling of the orbitals or slight distortion can give a site a gradient or an asymmetry that the structure's symmetry forbids. Where it makes a site's atoms differ, the largest is given. An NQR line leaves out the hyperfine field of that order, which would split it.", "Any hyperfine field from the 4f moments of Sm is left out.", "The remaining notes are on the crystal's structure and ground state.", "Sm is calculated as trivalent, with its 4f electrons held in the core, so their moment and levels are left out. Its PAW file is pslibrary's, regenerated with an added f projector that was set by agreement with VASP.", "Sm's empty 4f level may really lie below the conduction band, and narrow the gap.", "In our tests on oxides, the gap in r²SCAN with a U missed measured ones by 0.5 eV on average, and was about as often too wide as too narrow.", "r²SCAN+U can choose the wrong magnetic order, or give one to a crystal that really has none."], "caution": "Some of these results are doubtful; see the notes after them.", "values": {"sites": {"Rb1": {"Vzz_1e21_V_per_m2": 9.68, "asymmetry": 0.68, "Vzz_axis": "at 80° to its shortest bond (to O)", "isotope": "87Rb", "quadrupole_coupling_size_MHz": 31.2, "highest_NQR_line_MHz": 16.8}, "Rb2": {"Vzz_1e21_V_per_m2": 3.69, "asymmetry": 0.99, "isotope": "87Rb", "quadrupole_coupling_size_MHz": 11.9, "highest_NQR_line_MHz": 6.86}, "Rb3": {"Vzz_1e21_V_per_m2": 3.04, "asymmetry": 0.48, "Vzz_axis": "at 83° to its shortest bond (to O)", "isotope": "87Rb", "quadrupole_coupling_size_MHz": 9.8, "highest_NQR_line_MHz": 5.09}, "Rb4": {"Vzz_1e21_V_per_m2": 5.99, "asymmetry": 0.7, "Vzz_axis": "at 87° to its shortest bond (to O)", "isotope": "87Rb", "quadrupole_coupling_size_MHz": 19.3, "highest_NQR_line_MHz": 10.4}, "Sm": {"Vzz_1e21_V_per_m2": null}, "Fe1": {"Vzz_1e21_V_per_m2": -5.29, "asymmetry": 0.41}, "Fe2": {"Vzz_1e21_V_per_m2": 2.93, "asymmetry": 0.3}, "Fe3": {"Vzz_1e21_V_per_m2": 4.45, "asymmetry": 0.33}, "P1": {"Vzz_1e21_V_per_m2": 1.37, "asymmetry": 0.61}, "P2": {"Vzz_1e21_V_per_m2": 1.1, "asymmetry": 0.12}, "P3": {"Vzz_1e21_V_per_m2": -1.06, "asymmetry": 0.95}, "P4": {"Vzz_1e21_V_per_m2": -0.95, "asymmetry": 0.93}, "O1": {"Vzz_1e21_V_per_m2": 8.46, "asymmetry": 0.08, "isotope": "17O", "quadrupole_coupling_size_MHz": 5.24, "highest_NQR_line_MHz": 1.57}, "O2": {"Vzz_1e21_V_per_m2": 9.38, "asymmetry": 0.25, "isotope": "17O", "quadrupole_coupling_size_MHz": 5.81, "highest_NQR_line_MHz": 1.72}, "O3": {"Vzz_1e21_V_per_m2": 8.96, "asymmetry": 0.16, "isotope": "17O", "quadrupole_coupling_size_MHz": 5.55, "highest_NQR_line_MHz": 1.65}, "O4": {"Vzz_1e21_V_per_m2": 9.03, "asymmetry": 0.19, "isotope": "17O", "quadrupole_coupling_size_MHz": 5.59, "highest_NQR_line_MHz": 1.67}, "O5": {"Vzz_1e21_V_per_m2": 8.17, "asymmetry": 0.13, "isotope": "17O", "quadrupole_coupling_size_MHz": 5.06, "highest_NQR_line_MHz": 1.51}, "O6": {"Vzz_1e21_V_per_m2": 8.1, "asymmetry": 0.07, "isotope": "17O", "quadrupole_coupling_size_MHz": 5.01, "highest_NQR_line_MHz": 1.5}, "O7": {"Vzz_1e21_V_per_m2": 8.5, "asymmetry": 0.29, "isotope": "17O", "quadrupole_coupling_size_MHz": 5.26, "highest_NQR_line_MHz": 1.55}, "O8": {"Vzz_1e21_V_per_m2": 8.37, "asymmetry": 0.42, "isotope": "17O", "quadrupole_coupling_size_MHz": 5.18, "highest_NQR_line_MHz": 1.51}, "O9": {"Vzz_1e21_V_per_m2": 9.6, "asymmetry": 0.27, "isotope": "17O", "quadrupole_coupling_size_MHz": 5.94, "highest_NQR_line_MHz": 1.76}, "O10": {"Vzz_1e21_V_per_m2": 8.06, "asymmetry": 0.49, "isotope": "17O", "quadrupole_coupling_size_MHz": 4.99, "highest_NQR_line_MHz": 1.43}, "O11": {"Vzz_1e21_V_per_m2": 8.22, "asymmetry": 0.47, "isotope": "17O", "quadrupole_coupling_size_MHz": 5.09, "highest_NQR_line_MHz": 1.47}, "O12": {"Vzz_1e21_V_per_m2": 9.09, "asymmetry": 0.62, "isotope": "17O", "quadrupole_coupling_size_MHz": 5.63, "highest_NQR_line_MHz": 1.58}, "O13": {"Vzz_1e21_V_per_m2": 8.87, "asymmetry": 0.21, "isotope": "17O", "quadrupole_coupling_size_MHz": 5.49, "highest_NQR_line_MHz": 1.63}, "O14": {"Vzz_1e21_V_per_m2": 9.41, "asymmetry": 0.32, "isotope": "17O", "quadrupole_coupling_size_MHz": 5.83, "highest_NQR_line_MHz": 1.71}, "O15": {"Vzz_1e21_V_per_m2": 9.99, "asymmetry": 0.15, "isotope": "17O", "quadrupole_coupling_size_MHz": 6.19, "highest_NQR_line_MHz": 1.85}, "O16": {"Vzz_1e21_V_per_m2": -4.83, "asymmetry": 0.83, "isotope": "17O", "quadrupole_coupling_size_MHz": 2.99, "highest_NQR_line_MHz": 0.814}, "O17": {"Vzz_1e21_V_per_m2": 8.99, "asymmetry": 0.5, "isotope": "17O", "quadrupole_coupling_size_MHz": 5.57, "highest_NQR_line_MHz": 1.6}}}, "structure": {"cell": {"a": 9.33, "b": 9.92, "c": 10.042, "alpha": 92.06, "beta": 93.95, "gamma": 116.07}, "sites": [["Rb", "1a", 0, 0, 0], ["Rb", "2i", 0.1253, 0.9751, 0.3745], ["Rb", "2i", 0.1819, 0.4398, 0.9082], ["Rb", "2i", 0.4263, 0.7915, 0.6588], ["Sm", "1g", 0, 0.5, 0.5], ["Fe", "2i", 0.335, 0.0931, 0.7554], ["Fe", "2i", 0.3419, 0.4223, 0.2772], ["Fe", "2i", 0.3455, 0.894, 0.0338], ["P", "2i", 0.0586, 0.7568, 0.7843], ["P", "2i", 0.2899, 0.3305, 0.5701], ["P", "2i", 0.3053, 0.7346, 0.3072], ["P", "2i", 0.4111, 0.2327, 0.0386], ["O", "2i", 0.0793, 0.6282, 0.7128], ["O", "2i", 0.1169, 0.2713, 0.2161], ["O", "2i", 0.1266, 0.7825, 0.9326], ["O", "2i", 0.1462, 0.9028, 0.7106], ["O", "2i", 0.1647, 0.3913, 0.5556], ["O", "2i", 0.2079, 0.714, 0.428], ["O", "2i", 0.216, 0.1749, 0.6282], ["O", "2i", 0.2432, 0.8063, 0.1991], ["O", "2i", 0.2845, 0.5809, 0.2491], ["O", "2i", 0.318, 0.2195, 0.9004], ["O", "2i", 0.3217, 0.0865, 0.1082], ["O", "2i", 0.3367, 0.3048, 0.429], ["O", "2i", 0.4128, 0.7331, 0.9726], ["O", "2i", 0.4131, 0.368, 0.1195], ["O", "2i", 0.4342, 0.441, 0.6615], ["O", "2i", 0.4317, 0.0069, 0.8766], ["O", "2i", 0.484, 0.8388, 0.3551]], "relaxed_in": "r²SCAN+U (U = 2.5 eV on Fe)", "starting_structure": "a calculated one from the Materials Project"}, "ground_state": {"method": "r²SCAN+U", "program": "our DFT code", "energy_above_hull_meV_per_atom": 0, "magnetic_order_without_4f_moments": "antiferromagnetic"}, "notes_on_the_results": {"notes": ["In 10²¹ V/m², Vzz comes out as +7.04 (asymmetry 0.71) at Sm. That isn't given as a value, since the 4f electrons are frozen as a round shell, which leaves out their own gradient.", "Where the asymmetry is near 1, Vzz's sign and axis say little."]}, "run_times": {"this_property": ["Our DFT code, r²SCAN+U single point with electric field gradients (112 atoms, 32 k-points, spin-polarised): 7.8 min on 32 vCPUs (AMD EPYC)."]}}